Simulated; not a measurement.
{"material": "amorphous Hf₆₆Nb₃₄ oxide", "nominal_atomic_percent": {"Hf": 20.82, "Nb": 10.73, "O": 68.45}, "how_its_cells_were_made": "The learned potential PET-MAD-S 1.6 cooled 6 melts of about 99 atoms (starting temperature 4100 to 4400 K) at 91 to 97 K/ps, with its pressure corrected to DFT's, to 45% of their starting temperature, and then to 300 K in a few ps. VASP, in r²SCAN+rVV10 without spin, then relaxed each glass's atoms and volume at 0 K. Springs kept the hot anions from pairing. So fast a quench leaves more disorder than a real glass has, and the composition may really crystallise or unmix.", "cell": "Number 5 of 6. One cell's values scatter about the glass's.", "atoms_in_the_cell": {"Hf": 20, "Nb": 12, "O": 70}, "structure": {"method": "A learned potential's quench, last relaxed in r²SCAN+rVV10 by our DFT code.", "cubic_cell_side_angstrom": 10.763, "positions_angstrom": {"Hf": [[9.11, 3.99, 1.5], [4.31, 6.49, 6.47], [7.0, 4.14, 4.15], [4.3, 10.06, 4.89], [4.08, 10.65, 10.59], [1.21, 8.47, 10.56], [3.65, 4.53, 3.79], [4.04, 8.15, 2.31], [10.7, 4.46, 4.5], [6.76, 7.18, 3.82], [6.08, 5.12, 0.95], [8.91, 7.34, 10.07], [10.08, 10.04, 7.88], [1.35, 6.05, 1.98], [1.67, 10.68, 2.9], [1.03, 8.14, 5.15], [2.99, 8.97, 7.9], [8.99, 1.38, 3.66], [5.69, 7.74, 9.85], [6.52, 9.3, 7.39]], "Nb": [[5.25, 1.95, 2.67], [5.69, 2.27, 6.52], [2.95, 5.58, 9.92], [9.07, 0.26, 0.48], [2.08, 2.8, 1.03], [6.21, 2.32, 9.97], [8.77, 2.48, 7.01], [1.25, 1.27, 5.97], [8.95, 6.91, 6.27], [9.95, 8.68, 2.43], [0.01, 4.36, 9.46], [2.4, 3.81, 7.31]], "O": [[10.06, 8.53, 6.33], [8.78, 9.06, 0.61], [4.4, 3.1, 7.4], [2.45, 7.63, 1.13], [9.65, 3.81, 6.22], [2.67, 0.66, 4.77], [1.14, 6.03, 10.39], [0.29, 3.51, 0.46], [4.53, 8.74, 6.41], [4.59, 6.22, 10.66], [3.22, 4.83, 5.76], [7.34, 8.04, 5.98], [7.1, 2.3, 3.14], [1.66, 4.43, 3.41], [0.19, 9.69, 3.97], [10.5, 8.38, 9.12], [8.96, 10.47, 2.54], [9.67, 3.05, 8.77], [7.06, 2.37, 8.16], [10.71, 6.28, 5.41], [5.4, 1.31, 0.94], [7.55, 0.83, 10.46], [2.36, 9.94, 9.66], [8.09, 5.78, 4.96], [2.12, 3.78, 9.49], [9.29, 1.93, 1.55], [7.14, 6.56, 10.7], [7.15, 3.54, 6.12], [5.1, 2.94, 4.79], [5.32, 0.44, 3.65], [5.0, 8.94, 0.58], [1.33, 3.25, 5.72], [4.83, 9.45, 8.82], [8.2, 10.36, 7.52], [7.41, 8.5, 9.08], [3.32, 10.23, 1.85], [10.33, 5.23, 2.54], [7.61, 5.23, 2.44], [8.24, 1.35, 5.52], [0.08, 1.49, 4.46], [2.85, 1.56, 0.03], [2.23, 1.9, 7.5], [7.41, 3.58, 0.4], [5.67, 6.87, 2.17], [0.61, 9.81, 1.32], [5.39, 8.67, 3.88], [2.46, 7.46, 6.49], [5.5, 0.33, 6.41], [3.43, 2.64, 2.65], [8.9, 6.42, 8.01], [9.09, 3.47, 3.69], [8.56, 7.92, 3.35], [2.71, 7.5, 9.21], [3.55, 5.35, 8.09], [10.46, 7.41, 0.96], [10.36, 1.13, 7.05], [2.79, 4.7, 1.05], [0.65, 7.48, 3.26], [4.99, 1.15, 9.26], [1.45, 9.99, 6.82], [5.09, 3.76, 10.35], [1.14, 1.66, 2.13], [5.38, 4.12, 2.64], [5.5, 7.04, 7.94], [3.23, 6.38, 3.17], [2.76, 8.98, 4.03], [9.42, 5.3, 10.46], [0.82, 4.86, 7.78], [10.16, 0.18, 9.74], [5.48, 5.79, 4.83]]}}, "density": {"method": "The volume that VASP's r²SCAN+rVV10 gave after the learned potential's quench.", "known_error": "It was 4% from the measured density (root mean square) in 45 oxide glasses and dense films.", "g_per_cm3": 7.73}, "thermal_conductivity": {"method": "Calculated by the harmonic theory of Allen and Feldman, in r²SCAN+rVV10 without spin, by our plane-wave PAW DFT code. That relaxed the cell's atoms again at its volume, to 0.003 eV/Å, and found its force constants by perturbation theory, at 500 eV and Γ. They were interpolated to 4×4×4 wavevectors, with the long-ranged forces of the Born charges. A mode's diffusivity sums its couplings to the others by the heat flux, and we gave that sum's delta function a Gaussian's standard deviation of 1.1 meV, which is four spacings of the lower half of the modes. The modes have Bose–Einstein statistics, and the structure is frozen at every temperature. Anharmonicity, the long free paths of sound waves, any electrons' heat and a film's interfaces are left out.", "known_error": "It usually reads low, and it failed its check on films. For about 55 bulk oxide glasses at room temperature, it gave a median 0.8 of the measured value, and 0.65 to 1.1 for eight in ten. About a quarter of those were measured as diffusivities, which we multiplied by our own heat capacities. For 19 oxide and nitride films the median was 0.8 too, but that range was 0.5 to 1.6, and it predicted the changes between one laboratory's films no better than assuming none. In–Zn and In–Ga–Zn oxides read 0.45 to 0.75, and no oxide of Hf or Zr could be checked. Other temperatures are nearly unchecked, and the cold values can be much lower still, as Si₃N₄'s was at 100 K.", "at_300_k_w_per_m_k": 0.874, "along_x_y_and_z_at_300_k_w_per_m_k": [0.905, 0.828, 0.889], "by_temperature_w_per_m_k": {"100 K": 0.403, "150 K": 0.574, "200 K": 0.706, "250 K": 0.803, "300 K": 0.874, "400 K": 0.964, "500 K": 1.01, "600 K": 1.05}}, "dielectric_response": {"method": "Perturbation theory in r²SCAN+rVV10 by our DFT code, on a shifted 2×2×2 mesh, with the ions' part from the harmonic modes at Γ. One soft mode can dominate that part in a cell.", "known_error": "These weren't themselves checked against measurements. In 356 oxide cells both constants were a median 2% above those of a method in VASP, whose static constant erred by about 25% against measured oxides. That one was 1.6 to 1.8 times too high for five of nine films with much La or Zr, and only 0.4 to 0.6 of the four highest measured constants, those of Nb₂O₅, SrTa₂O₆, LaLuO₃ and a bismuth borate.", "electronic_dielectric_constant": 4.77, "static_dielectric_constant": 21.0, "mean_born_charges_e": {"Hf": 5.28, "Nb": 5.89, "O": -2.52}}, "run_times": ["r²SCAN+rVV10 relaxation, perturbation theory with a field and Allen–Feldman sums in our DFT code (102 atoms): 817 s on 16 vCPUs (AMD EPYC)."]}